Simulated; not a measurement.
{"series": "The hop of an interstitial Fe in crystals with a gap, at the charge 0", "what_changes": "the host", "about": "These values are gathered from the members' own records, and the series may have further members that aren't given here. A pair of members is compared in the methods that have both. The methods disagree on it if two put it in opposite orders, each by more than any stated margin, and it's otherwise too close to tell if one is within that margin. Signs are counted likewise. A percentage is null where the mean size is within the margin. Agreement between methods doesn't show that they're right.", "quantities": [{"quantity": "the migration volume, in Å³", "methods_and_checks": ["Plane-wave PAW DFT, from supercells' stresses, with each method on its own lattice. This kind missed its check against measurements. The main methods missed five measured migration volumes, all small, by 93% of their mean size on average. Only one was in a host with a gap, germanium, where r²SCAN has the right sign but over twice the size. No saddle's anisotropy was checked. A migration volume can depend on the supercell's size, mostly in oxides and Ge. In r²SCAN a larger supercell changed 13 of 77 migration volumes by over 10% and 0.5 Å³, with a median of 19% among those. Ten of them were among the 32 in oxides, and two among the five in Ge."], "members": [{"member": "3C-SiC", "r²SCAN": 5.3, "HSE06": 5.1, "PBEsol": 4.9}, {"member": "4H-SiC", "r²SCAN": 5.3, "HSE06": 5.2, "PBEsol": 4.9}, {"member": "bixbyite Y2O3"}, {"member": "diamond", "HSE06": 1.7}, {"member": "monoclinic HfO2"}, {"member": "monoclinic ZrO2"}, {"member": "orthorhombic Si2N2O"}, {"member": "polar Hf0.5Zr0.5O2 with its cations ordered"}, {"member": "polar orthorhombic HfO2"}, {"member": "rhombohedral LaAlO3", "note": "By the search, a change of spin on the way could lower the barrier. This volume probably depends on the supercell."}, {"member": "rock-salt MgO"}, {"member": "silicon", "r²SCAN": 6.3, "HSE06": 5.9, "PBEsol": 6.1}, {"member": "wurtzite BeO"}, {"member": "zinc-blende AlAs", "HSE06": 7.0}, {"member": "zinc-blende BAs", "r²SCAN": 4.6, "HSE06": 5.2, "PBEsol": 5.0}, {"member": "zinc-blende BN"}, {"member": "zircon-type HfSiO4"}, {"member": "zircon-type ZrSiO4"}, {"member": "β-Si3N4"}]}]}